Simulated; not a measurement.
{"formula": "MgCdSi2As4", "space_group": "I-4", "property": "Seebeck coefficient against doping and temperature", "of": {"carriers": "holes"}, "method": {"name": "Boltzmann equation at a constant relaxation time, on HSE06's bands with spin–orbit coupling, as our own script fitted them to its levels and r²SCAN's", "program": "The DFT code and BoltzTraP2 26.3.1"}, "notes": ["Each mass is that of one parabolic band with as many holes and the same conductivity or Seebeck coefficient.", "The values without an axis are for grains of all orientations side by side.", "While one sign of carrier conducts, the coefficient depends on how the relaxation time changes with energy, and not on its length. The second set of values has scattering in proportion to the density of states, which in doped crystals missed measurements by more, nearly always falling short, and sometimes had the wrong sign.", "Doping only moves the Fermi level in the static crystal's bands, which is crude at 10²¹ per cm³. Phonon drag and polarons are left out, and whether the crystal can be so doped or so heated isn't calculated.", "The remaining notes are on the crystal's structure and ground state.", "The gap in r²SCAN is typically 20 to 30% too narrow, by our tests."], "caution": "Some of these results are doubtful; see the notes after them.", "structure": {"cell": {"a": 5.913, "c": 10.823}, "sites": [["Mg", "2a", 0, 0, 0], ["Cd", "2c", 0, 0.5, 0.25], ["Si", "2b", 0, 0, 0.5], ["Si", "2d", 0, 0.5, 0.75], ["As", "8g", 0.2114, 0.2535, 0.6229]], "relaxed_in": "r²SCAN", "starting_structure": "a calculated one from the Open Quantum Materials Database"}, "values": {"net_doping_per_cm3": [1e+18, 1e+19, 1e+20, 1e+21], "seebeck_coefficient_microvolt_per_K": {"300 K": [396, 223, 126, 66], "600 K": [587, 395, 233, 113], "900 K": [688, 491, 305, 146]}, "seebeck_coefficient_with_scattering_by_density_of_states_microvolt_per_K": {"300 K": [293, 113, 26, -2], "600 K": [428, 236, 84, 15], "900 K": [527, 330, 152, 39]}, "seebeck_coefficient_by_axis_microvolt_per_K": {"a": {"300 K": [420, 245, 131, 66], "600 K": [601, 408, 238, 113], "900 K": [694, 497, 308, 146]}, "c": {"300 K": [368, 195, 115, 65], "600 K": [564, 373, 223, 112], "900 K": [677, 481, 298, 145]}}, "conductivity_over_relaxation_time_1e18_per_ohm_m_s": {"300 K": [0.068, 0.63, 5.0, 38], "600 K": [0.05, 0.49, 4.4, 34], "900 K": [0.038, 0.38, 3.6, 29]}, "conductivity_over_relaxation_time_by_axis_1e18_per_ohm_m_s": {"a": {"300 K": [0.054, 0.53, 4.9, 38], "600 K": [0.046, 0.46, 4.4, 34], "900 K": [0.037, 0.37, 3.6, 29]}, "c": {"300 K": [0.097, 0.84, 5.2, 39], "600 K": [0.057, 0.55, 4.6, 34], "900 K": [0.04, 0.4, 3.8, 29]}}, "undoped_seebeck_coefficient_microvolt_per_K": {"900 K": -366}, "undoped_seebeck_coefficient_with_scattering_by_density_of_states_microvolt_per_K": {"900 K": -719}, "undoped_seebeck_coefficient_by_axis_microvolt_per_K": {"a": {"900 K": -425}, "c": {"900 K": -224}}, "undoped_conductivity_over_relaxation_time_1e18_per_ohm_m_s": {"900 K": 5.7e-05}, "undoped_conductivity_over_relaxation_time_by_axis_1e18_per_ohm_m_s": {"a": {"900 K": 6.1e-05}, "c": {"900 K": 5.1e-05}}, "undoped_carriers_of_each_sign_per_cm3": {"900 K": 510000000000000.0}, "fermi_level_below_the_valence_band_top_eV": {"300 K": [-0.05, 0.02, 0.12, 0.29], "600 K": [-0.18, -0.06, 0.07, 0.26], "900 K": [-0.37, -0.19, 0.0, 0.22]}, "conductivity_mass_in_electron_masses": {"300 K": [0.41, 0.45, 0.56, 0.73], "600 K": [0.57, 0.58, 0.63, 0.82], "900 K": [0.74, 0.74, 0.77, 0.96]}, "seebeck_mass_in_electron_masses": {"300 K": [0.47, 0.54, 1.0, 2.3], "600 K": [1.0, 1.1, 1.4, 2.1], "900 K": [1.5, 1.5, 1.6, 2.0]}, "highest_power_factor_over_relaxation_time_1e10_W_per_m_K2_s": {"300 K": 17, "600 K": 44, "900 K": 63}, "doping_at_that_power_factor_per_cm3": {"300 K": 1e+21, "600 K": 9e+20, "900 K": 9e+20}, "seebeck_coefficient_at_that_power_factor_microvolt_per_K": {"300 K": 66, "600 K": 120, "900 K": 156}, "with_a_coefficient_of_at_least_100_microvolt_per_K": {"highest_power_factor_over_relaxation_time_1e10_W_per_m_K2_s": {"300 K": 11}, "doping_at_that_power_factor_per_cm3": {"300 K": 2e+20}, "seebeck_coefficient_at_that_power_factor_microvolt_per_K": {"300 K": 101}}, "gap_of_these_bands_eV": 1.84}, "ground_state": {"method": "r²SCAN", "program": "dft", "energy_above_hull_meV_per_atom": 0, "magnetic_order": "none"}, "notes_on_the_results": {"notes": ["The bands are r²SCAN's, corrected by a fit to HSE06's own levels at 52 k-points. Near the edges the fit misses a point that is left out of it by about 1 meV, on average.", "The bands have a gap of 1.84 eV, against a gap of 1.53 eV in r²SCAN with spin–orbit coupling.", "Within 0.3 eV of their top, the valence bands have maxima at Γ (one valley), at Γ (one valley, 0.18 eV lower) and at a point near k = (0.04, 0.6, 0) (4 valleys, with one spin, 0.29 eV lower). Here k is in the reciprocal axes of the conventional cell. Valleys with a barrier of under 15 meV between them count as one. Where the coupling parts the spins, a valley that is named for a point may lie beside it. Where two bands cross, the interpolation can make the crossing look like a valley.", "The sums count the calculated bands' states within 1.2 eV of the band edges, with BoltzTraP2's limit on the Fermi function's argument (fd._FD_XMAX) set to 60. For the second set, our script finds the mean squared velocity at each energy in bins of 0.005 meV, on up to eight randomly shifted k-meshes.", "BoltzTraP2 interpolated the bands from 344 k-points that symmetry leaves distinct, and misses further points near the edges by about 4 meV. As a check, the sums were repeated with those further points in the interpolation, with other random shifts. That changes the given tables of Seebeck coefficients and conductivities by 4% or less, with a coefficient's size taken as at least 86 μV/K and at most 500.", "The undoped values hang on the gap, and the coefficient above all on the assumption that electrons and holes have the same relaxation time. At 900 K they hold only for a perfect crystal, since a real one's defects can outnumber so few carriers. At 300 and 600 K so few carriers cross the gap that they aren't given.", "The highest power factor is sought among the dopings of 10¹⁷ to 10²¹ per cm³ that give the coefficient the carriers' own sign, and leave the Fermi level within 0.5 eV of the gap. At 300 K it is still rising at one of those limits. At 300 K its coefficient is under 100 μV/K in size, so the carriers' own conduction of heat would leave a poor thermoelectric."], "on_the_method": {"known_error": "In our only tests with gaps over 1 eV in r²SCAN, on three oxides and TiCoSb, whose gaps reach 2.2 eV, it fell short of all 14 measured coefficients, typically by a third."}}, "run_times": {"this_property": ["r²SCAN+SOC single point with band energies, 7 runs (8 atoms, 4×4×4 k-mesh): from 11 s (bands at 11 k-points) to 36 s (bands at 92 k-points) on 16 vCPUs (AMD EPYC), summing to 2.8 min.", "r²SCAN+SOC single point with band energies, 2 runs (8 atoms, 4×4×4 k-mesh): 26 s (bands at 5 k-points) and 34 s (bands at 9 k-points) on 4 vCPUs (AMD EPYC).", "Gaussian-process model of a hybrid's correction to the bands, 3 runs: 2 to 3 s each on 4 vCPUs (AMD EPYC), summing to 8 s.", "HSE06+SOC single point with band energies, 2 runs (8 atoms, 16 k-points, light settings): 4.0 min (bands at 27 k-points) and 4.0 min (bands at 20 k-points) on 16 vCPUs (AMD EPYC).", "BoltzTraP2, band interpolation and Boltzmann transport, 2 runs (8 atoms, 16 bands): 28 s (376 irreducible k-points) and 29 s (344 irreducible k-points) on 4 vCPUs (AMD EPYC).", "BoltzTraP2, band interpolation and search for valleys (8 atoms, 16 bands, 344 irreducible k-points): 13 s on 4 vCPUs (AMD EPYC).", "Together these used 3.0 vCPU-hours."]}}